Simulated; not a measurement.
{"formula": "Ti4FeCo5", "space_group": "P4/mmm", "property": "plasma frequency and Fermi velocity", "method": {"name": "r²SCAN", "program": "The DFT code and BoltzTraP2 26.3.1", "known_error": "In our tests on 28 metals, its plasma frequencies missed the measured ones by 13% in the median and were mostly too high, most of all in the magnets Fe and FeSn, at 1.7 and 2.6 times the measured."}, "notes": ["BoltzTraP2 interpolated the bands from 162 irreducible k-points. The sums over the Fermi surface are at 300 K, without spin–orbit coupling. The plasma frequency is Drude's, unscreened. All electrons are taken to have one mean free path λ, which isn't calculated. Correlations that make electrons heavier are left out.", "These are the figures of the magnetic order that is given, and can change much with that order.", "The remaining notes are on the crystal's structure and ground state.", "r²SCAN puts the magnetic metals Cr, Fe and Co too low in energy beside many of their compounds, so one that has been made can seem unstable, most of all where that element is among its competing phases.", "r²SCAN can give a metal moments that are too large, or that the real one lacks, and can choose the wrong order."], "values": {"plasma_frequency_eV": 3.76, "rms_fermi_velocity_1e5_m_per_s": 3.92, "resistivity_times_mean_free_path_1e-16_ohm_m2": 14.5, "lowest_plasma_frequency_eV": 3.74, "highest_plasma_frequency_eV": 3.79, "resistivity_times_mean_free_path_along_best_axis_1e-16_ohm_m2": 14.3, "resistivity_times_mean_free_path_along_worst_axis_1e-16_ohm_m2": 14.9, "spin_polarisation_of_current_percent": 46}, "structure": {"cell": {"a": 2.963, "c": 14.765}, "sites": [["Ti", "2g", 0, 0, 0.1945], ["Ti", "2g", 0, 0, 0.3981], ["Fe", "1a", 0, 0, 0], ["Co", "1d", 0.5, 0.5, 0.5], ["Co", "2h", 0.5, 0.5, 0.0922], ["Co", "2h", 0.5, 0.5, 0.2958]], "relaxed_in": "r²SCAN", "starting_structure": "a calculated one from the Alexandria database"}, "ground_state": {"method": "r²SCAN", "program": "dft", "energy_above_hull_meV_per_atom": 8, "magnetic_order": "ferromagnetic"}, "notes_on_the_results": {"notes": ["The plasma frequency is 3.74 eV in the ab plane and 3.79 along c, with a root mean square of 3.76.", "The resistivity times λ is 14.3 × 10⁻¹⁶ Ω m² in the ab plane and 14.9 along c, with a harmonic mean of 14.5.", "The mean plasma frequency is 3.22 eV for the majority spin and 1.95 eV for the minority spin, which add in squares. In these sums the two spins have 0.36 and 0.10 states per eV and atom, with root-mean-square velocities of 3.77 and 4.42 × 10⁵ m/s. With one relaxation time, the current's spin polarisation is 46%, in favour of the majority spin."]}, "run_times": {"this_property": ["r²SCAN single point with band energies, 3 runs (10 atoms, 676 k-points, spin-polarised): from 19 s (bands at 162 k-points) to 29 s (bands at 320 k-points) on 16 vCPUs (AMD EPYC), summing to 69 s.", "BoltzTraP2, band interpolation and Boltzmann transport, 2 runs (10 atoms, 16 bands): 7 s (77 irreducible k-points) and 7 s (162 irreducible k-points) on 4 vCPUs (Intel Xeon).", "Together these used 19 vCPU-minutes."]}}